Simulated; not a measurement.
{"what": "The least recoil energy that knocks N off a surface, as in sputtering and in the ion step of plasma atomic layer etching", "surface": "bare TiN(100), then modified (N replaced by 3 Cl: 2 in the cell, or 2.8 per nm²)", "kick": "It's given to the N atom, along the outward normal.", "series": "Other records change the material, its ending, the modifier, its coverage, the kicked atoms or the angle.", "method": "Born–Oppenheimer molecular dynamics in plane-wave PAW DFT, with r²SCAN in VASP, a cutoff of 400 eV and no dipole correction. It has a shifted 2×2 mesh, Gaussian smearing of 0.2 eV, whose free energy it follows, and the PAW files Cl, N and Ti_pv.", "search": "The kicked atoms are given one common velocity, and the rest start still, at 0 K. Velocity Verlet moves them on VASP's forces, with no thermostat and a time step that keeps each move under about 0.1 Å. As bonds stretch, the electrons are solved again from spin-polarised starts, and a lower state is taken. A trial near the threshold then goes back to about where that state became the lower. The energy that it still gains is added to the outward motion of the kicked atoms and their ligands. A trial ends once the leading atom has turned back, or has come clear, with whatever it carries, by 2.5 Å more than the covalent radii's sum and at least 4 Å, or by 0.8 Å less once it's over the whole slab and pulled by under 0.2 eV/Å. One that does neither in 1.6 ps or 700 steps, or that nears the slab's next image, counts as not leaving. One that is clear counts as leaving if it has energy to spare. That is its kinetic energy along the normal, less the binding that remains and the numerical drift of the total energy, of which a hot molecule, or one with atoms that weren't kicked, is charged only its rise's share. The binding comes from the slab and the fragment calculated apart, each neutral and as it stands. Kicks are tried until one that takes it off and one that doesn't lie within 6%. That assumes that a stronger kick never does less, which can fail where the atom runs into others or can take them with it. Where that seemed likely, a weaker kick was tried too.", "limits": "This is one site and one direction, and counts only the first flight. What leaves is taken to be neutral, and the electrons stay in their lowest state that was found. Their total spin is free to change, which a real flight may be too quick for, and would then cost more. There are no vibrations, which would spread the threshold, and no spin–orbit coupling, which would lower it for a heavy open-shell atom. It isn't the ion energy at which sputtering begins, since an ion passes on only part of its energy, and that has to be turned outwards.", "check_against_measurements": "Three thresholds in r²SCAN were checked against electron-beam damage. A threshold's largest part is the energy to free an atom, which was checked by 24 elements' cohesive energies, without zero-point or spin–orbit terms. In r²SCAN those are a mean of 0.36 eV (6%) off, and the differences between elements 0.51 eV (25%), of which 94% have the right sign. The three thresholds meet the marks that were set beforehand, and those differences miss theirs, of 20%. Neither check has a surface of this sort, so it's unchecked.", "slab": "Ti₃₂Cl₆N₃₀, over 71 Å². The slab was cut from the bulk crystal, with 4 atomic layers. The lowest 2 are held at the bulk's places. The modified layer is the lowest, in r²SCAN+rVV10 in our DFT code, of those that learned potentials proposed after 7,235 trial structures. A plasma leaves a layer that is less ordered, and often thicker. Its lattice is r²SCAN+rVV10's, from our DFT code. Its free atoms were relaxed in r²SCAN in VASP, to a largest force of 0.03 eV/Å.", "threshold_in_r²SCAN": {"eV": 11.5, "between_eV": [11.18, 11.79], "found": "as the middle of those two kicks, to within 2.7%", "the_N_leaves_just_above_it_as": "N", "ratio_to_the_frozen_removal_energy": 1.4}, "the_kicked_atoms": {"about": "In r²SCAN, before the kick. Bonds are judged by distance, up to 1.25 times the covalent radii's sum, but none is counted between a compound's cations, and only one for an H on a non-metal. Bader's charges scatter by about 0.1 e between like atoms.", "kicked_mass_Da": 14.0, "depth_of_the_N_under_the_highest_atom_Å": 2.65, "bonds_to_the_rest_Å": {"N–Ti": [1.91, 2.02, 2.06, 2.16]}, "in_the_way": "Going straight, a kicked N would pass 1.99 Å from Cl 64. They're 3.29 Å apart at rest, and their covalent radii sum to 1.73.", "Bader_charges_e": {"the_kicked_N": -1.5, "mean_of_the_atoms_that_hold_it": {"Ti": 1.77}}}, "frozen_removal_energy": {"about": "The energy to take the kicked atoms far away with every atom frozen, theirs and the slab's, as single points on the r²SCAN structure. The slab and the free atoms are each neutral, and each the lowest that a few starting spins led to. The other methods start from r²SCAN's electronic states, and only rVV10 has long-range dispersion. Nothing relaxes, so it's more than a desorption energy.", "eV": {"r²SCAN": 8.21, "r²SCAN+rVV10": 8.36, "PBEsol": 8.76, "RPBE": 7.72}, "the_methods": "agree that it costs energy", "spread_eV": 1.04, "spread_%_of_r²SCAN's": 12.7, "moments_in_r²SCAN_μB": {"free N": 3, "the slab that is left": 1.47}, "note": "The slab that is left has 0.0 μB in PBEsol and 1.3 μB in RPBE."}, "trials_in_r²SCAN": [{"kick_eV": 11.18, "outcome": "the N turned back", "after_fs": 71, "steps_calculated": 51, "highest_rise_Å": 2.91, "gained_by_changes_of_spin_state_eV": 0.02, "drift_of_the_total_energy_%_of_the_kick": -0.8}, {"kick_eV": 11.79, "outcome": "N leaves", "after_fs": 175, "steps_calculated": 96, "highest_rise_Å": 5.57, "kinetic_energy_along_the_normal_eV": 1.0, "binding_that_remains_eV": 0.02, "spare_eV": 0.98, "drift_of_the_total_energy_%_of_the_kick": 0.0}], "the_slowest_flight_that_left": {"about": "In r²SCAN, after the kick of 11.79 eV. The rise, the kinetic energy and the pull are along the normal, for the centre of mass of the kicked atoms with any ligands that hung on them, less any that have broken away. Their moment is that within the PAW spheres, which hold only part of it.", "columns": ["fs", "rise_Å", "kinetic_energy_eV", "the_cell's_potential_energy_eV", "pull_back_eV_per_Å", "moment_μB"], "rows": [[4.3, 0.54, 10.61, 1.18, 3.96, 0.0], [9.02, 1.07, 7.79, 3.95, 6.26, 0.0], [13.7, 1.51, 5.25, 6.3, 5.27, 0.58], [20.72, 2.03, 3.0, 8.22, 3.37, 0.74], [29.36, 2.51, 1.61, 8.67, 2.69, 0.0], [44.13, 3.04, 0.57, 9.28, 1.01, 0.47], [66.49, 3.51, 0.13, 10.22, 1.07, 0.7], [122.0, 4.0, 0.3, 10.74, 0.29, 0.89], [144.46, 4.52, 0.62, 10.11, -0.97, 1.76], [160.36, 5.05, 0.95, 9.34, -0.25, 1.91], [174.63, 5.57, 1.0, 9.53, -0.02, 1.92]], "hardest_pull_eV_per_Å": 6.28, "at_a_rise_of_Å": 1.16, "as_N_comes_clear": {"angle_from_the_normal_deg": 14, "kinetic_energy_of_its_sideways_motion_eV": 0.06, "kinetic_energy_of_the_slab_eV": 1.2, "largest_move_of_an_atom_of_the_slab_Å": 0.61}}, "least_energy_of_a_particle_that_could_give_the_kick": {"about": "By the kinematics of one elastic head-on collision, from the r²SCAN threshold. They hold only for one direct hit from behind the atom, as by an electron that has crossed a thin foil, and aren't thresholds for a plasma's ions.", "an_ion_eV": {"He": 16.6, "Ne": 11.9, "Ar": 14.9, "Kr": 23.4, "Xe": 33.0}, "an_electron_keV": 68.7}, "tests_of_the_method": {"The frozen removal energy in r²SCAN on a shifted 4×4 mesh": {"eV": 8.2, "difference_eV": -0.01, "difference_%": -0.1}}, "structure": {"about": "In Å, with atoms counted from 0.", "cell": [[8.449, 0.0, 0.0], [0.0, 8.449, 0.0], [0.0, 0.0, 22.9]], "symbols": ["Ti", "Ti", "Ti", "Ti", "Ti", "Ti", "Ti", "Ti", "N", "N", "N", "N", "N", "N", "N", "N", "Ti", "Ti", "Ti", "Ti", "Ti", "Ti", "Ti", "Ti", "N", "N", "N", "N", "N", "N", "N", "N", "Ti", "Ti", "Ti", "Ti", "N", "N", "N", "Ti", "Ti", "Ti", "Ti", "N", "N", "Ti", "Ti", "Ti", "Ti", "N", "N", "N", "Ti", "Ti", "Ti", "Ti", "N", "N", "N", "N", "N", "N", "Cl", "Cl", "Cl", "Cl", "Cl", "Cl"], "positions": [[2.112, 4.224, 2.0], [4.224, 6.336, 2.0], [2.112, 0.0, 2.0], [4.224, 2.112, 2.0], [6.336, 4.224, 2.0], [0.0, 6.336, 2.0], [6.336, 0.0, 2.0], [0.0, 2.112, 2.0], [4.224, 4.224, 2.0], [6.336, 6.336, 2.0], [4.224, 0.0, 2.0], [6.336, 2.112, 2.0], [0.0, 4.224, 2.0], [2.112, 6.336, 2.0], [0.0, 0.0, 2.0], [2.112, 2.112, 2.0], [4.224, 4.224, 4.112], [6.336, 6.336, 4.112], [4.224, 0.0, 4.112], [6.336, 2.112, 4.112], [0.0, 4.224, 4.112], [2.112, 6.336, 4.112], [0.0, 0.0, 4.112], [2.112, 2.112, 4.112], [6.336, 4.224, 4.112], [0.0, 6.336, 4.112], [6.336, 0.0, 4.112], [0.0, 2.112, 4.112], [2.112, 4.224, 4.112], [4.224, 6.336, 4.112], [2.112, 0.0, 4.112], [4.224, 2.112, 4.112], [6.408, 4.238, 6.154], [-0.006, 6.291, 6.302], [2.04, 4.237, 6.322], [4.233, 6.3, 6.488], [2.115, 6.333, 6.288], [4.241, 4.239, 6.323], [6.335, 6.326, 6.311], [0.067, 8.499, 8.275], [2.013, 6.33, 8.422], [4.091, 4.209, 8.468], [6.431, 6.574, 8.45], [4.234, 6.318, 8.534], [-0.003, 4.216, 6.206], [6.331, -0.003, 6.28], [0.0, 2.151, 6.14], [2.119, -0.016, 6.239], [4.227, 2.162, 6.247], [2.104, 2.116, 6.272], [4.223, -0.009, 6.274], [6.344, 2.134, 6.267], [4.152, -2.065, 10.51], [2.176, 2.119, 8.324], [4.166, 0.013, 8.409], [6.227, 1.955, 8.296], [2.087, 0.014, 8.323], [4.213, 2.108, 8.335], [0.009, 0.008, 6.234], [-0.008, -1.906, 8.301], [2.186, 4.182, 8.337], [-2.102, 8.497, 8.409], [6.772, 4.164, 8.895], [6.477, -1.916, 10.987], [4.173, -4.404, 10.955], [0.174, 1.801, 9.97], [1.811, -2.123, 10.893], [4.073, 0.28, 10.897]], "held_atoms": [0, 1, 2, 3, 4, 5, 6, 7, 8, 9, 10, 11, 12, 13, 14, 15, 16, 17, 18, 19, 20, 21, 22, 23, 24, 25, 26, 27, 28, 29, 30, 31], "kicked_atoms": [60], "direction_of_the_kick": [0, 0, 1], "moves_of_over_0.2_Å_by_the_end_of_the_trial_at_11.79_eV": {"Ti 41": [0.13, 0.0, -0.19], "N 60": [2.09, -2.1, 5.57], "Cl 64": [0.32, 0.32, 0.41], "Cl 67": [0.31, -0.01, 0.01]}}, "run_times": ["r²SCAN relaxation in VASP (68 atoms): 1,006 s on 32 vCPUs (Intel Xeon).", "single point in VASP (r²SCAN), 5 runs (67 to 68 atoms): 207 to 1,545 s each on 32 vCPUs (AMD EPYC, Intel Xeon).", "single points of a free atom or molecule in VASP, in several spin states (r²SCAN) (1 atoms): 18 s on 16 vCPUs (AMD EPYC).", "a leg of a r²SCAN trajectory in VASP, 16 runs (68 atoms): 1,679 to 5,827 s each on 32 vCPUs (AMD EPYC, Intel Xeon).", "single points in VASP (r²SCAN, r²SCAN+rVV10, PBEsol, RPBE), 2 runs (67 to 68 atoms): 373 to 506 s each on 32 vCPUs (AMD EPYC).", "single points of a free atom or molecule in VASP, in several spin states (r²SCAN, r²SCAN+rVV10, PBEsol, RPBE) (1 atoms): 28 s on 16 vCPUs (AMD EPYC).", "r²SCAN single point in VASP, with Bader's charges by critic2 (68 atoms): 271 s on 32 vCPUs (AMD EPYC)."]}